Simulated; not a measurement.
{"formula": "RbKAgCl3", "space_group": "P2_1/m", "property": "spin–orbit splittings at the band edges", "method": {"name": "r²SCAN with spin–orbit coupling", "program": "dft", "known_error": "In our tests on 11 semiconductors with no atom heavier than tellurium, r²SCAN's split-off energies were typically 5% under the measured ones (in Carrier and Wei, arXiv:cond-mat/0403409), while its gaps are usually too narrow, and its spin splittings have had only one test against measurement (Sakano et al., arXiv:1205.3005)."}, "notes": ["The bands, and so the gap, were made self-consistent with spin–orbit coupling, with no atom moved.", "The crystal has an inversion, which with time reversal keeps every level twofold, so no band's spins are split.", "The remaining notes are on the crystal's structure and ground state.", "r²SCAN+rVV10 puts Cu's and Ag's filled d levels too high, so such a compound's gap is typically 1 to 2 eV too narrow, and can close."], "structure": {"cell": {"a": 9.231, "b": 4.307, "c": 9.567, "beta": 102.41}, "sites": [["Rb", "2e", 0.1857, 0.25, 0.2131], ["K", "2e", 0.6541, 0.25, 0.1576], ["Ag", "2e", 0.0898, 0.25, 0.587], ["Cl", "2e", 0.0985, 0.25, 0.8529], ["Cl", "2e", 0.5738, 0.25, 0.832], ["Cl", "2e", 0.7913, 0.25, 0.4958]], "relaxed_in": "r²SCAN+rVV10", "starting_structure": "a calculated one from the Alexandria database"}, "values": {"r²SCAN_gap_without_the_coupling_eV": 3.13, "r²SCAN_gap_with_the_coupling_eV": 3.09, "valence_top_at": "Γ", "conduction_bottom_at": "Γ", "valence_spin_splitting_meV": 0, "valence_spin_splitting_coefficient_α_eV_Å": 0, "conduction_spin_splitting_meV": 0, "conduction_spin_splitting_coefficient_α_eV_Å": 0}, "ground_state": {"method": "r²SCAN+rVV10", "program": "dft", "energy_above_hull_meV_per_atom": 47, "magnetic_order": "none"}, "notes_on_the_results": {"notes": ["Without the coupling, neither edge is a threefold level that lies clear of the other bands, so no split-off energy is given."]}, "run_times": {"this_property": ["r²SCAN single point, 2 runs (12 atoms): 9 s (24 k-points) and 23 s (100 k-points) on 4 vCPUs (Intel Xeon).", "r²SCAN single point with band energies (12 atoms, 24 k-points, bands at 84 k-points): 11 s on 16 vCPUs (Intel Xeon).", "r²SCAN single point with band energies (12 atoms, 24 k-points, bands at 5 k-points): 11 s on 4 vCPUs (Intel Xeon).", "r²SCAN+SOC single point with band energies (12 atoms, 24 k-points, with a search for the band edges over many further k-points): 9 s on 16 vCPUs (AMD EPYC).", "Together these used 8.2 vCPU-minutes."]}}